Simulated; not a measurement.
{"formula": "MgNbZn6", "space_group": "P4/mmm", "property": "optical response and colour of a metal", "method": {"name": "r²SCAN", "program": "dft", "known_error": "In our tests on 21 metals, its reflectance near 633 nm missed the measured one by 4 percentage points in the median, but by 19 to 28 in copper, TiN and AuAl₂, and in an earlier test by 38 in VN."}, "notes": ["The spectrum is that of independent particles, without local fields or spin–orbit coupling. The free electrons' damping isn't calculated, but taken as 0.1 eV. The transitions between bands are smeared by 0.1 eV, and their lifetimes, which would smooth peaks and dips, are left out.", "A reflectance is a flat surface's at normal incidence, and the colour is that of its mirror reflection in daylight. They and ε are means over polarisations. The film is free-standing and has that mean ε, and the sunlight is AM1.5G. The sphere is far smaller than the wavelength, and a value for a range is a mean over photon energy. The dip is the lowest clear local minimum from 390 to 750 nm, and its place is only rough.", "The lowest plasmon is taken as the first energy at which ε₁ rises through zero with an ε₂ under 2, or under 5 if that zero is sharp. The strongest peak of energy loss can lie far higher. Over 8 eV ε₁ often grazes zero, so the plasmon can be many eV wide, and another zero could have counted. Its energy hasn't been tested against measurement."], "structure": {"cell": {"a": 3.959, "c": 7.778}, "sites": [["Mg", "1a", 0, 0, 0], ["Nb", "1b", 0, 0, 0.5], ["Zn", "1c", 0.5, 0.5, 0], ["Zn", "1d", 0.5, 0.5, 0.5], ["Zn", "4i", 0, 0.5, 0.2529]], "relaxed_in": "r²SCAN", "starting_structure": "a calculated one from the Alexandria database"}, "values": {"unscreened_plasma_energy_of_free_electrons_eV": 4.22, "least_unscreened_plasma_energy_over_polarisations_eV": 3.84, "polarisation_of_plasmon_and_onset": "across c", "lowest_plasmon_eV": 13.97, "interband_onset_eV": null, "reflectance_percent": {"450 nm": 56, "550 nm": 56, "633 nm": 58, "650 nm": 57}, "permittivity_at_633_nm": {"ε1": -0.19, "ε2": 29}, "dip_in_reflectance": {"wavelength_nm": 520, "reflectance_percent": 55}, "interband_ε2": {"0.5 eV": 64, "0.75 eV": 50, "1 eV": 25, "1.25 eV": 28, "1.5 eV": 35, "2 eV": 28, "3 eV": 24, "5 eV": 6.3}, "plasmonic_quality_−ε1/ε2_at_633_nm": 0.01, "colour_CIELAB": {"L*": 80, "a*": 2, "b*": 0, "C*": 2}, "sunlight_absorbed_by_an_opaque_piece_percent": 40, "daylight_through_a_10_nm_film_percent": 18, "width_of_hyperbolic_range_eV": 0.0, "absorption_of_a_small_sphere_in_water_um2_per_um3": {"400 to 700 nm": 10, "700 to 1350 nm": 4.4}, "mean_interband_ε2_from_800_to_2500_nm": 39}, "ground_state": {"method": "r²SCAN", "program": "dft", "energy_above_hull_meV_per_atom": 90, "magnetic_order": "none"}, "notes_on_the_results": {"notes": ["The free electrons' plasma energy is 4.22 eV (4.4 across c and 3.8 along c). The plasmon is given for light polarised across c, where the crystal conducts best. That polarisation's ε₁ first rises through zero at 1.00 eV, but with an ε₂ of 25 that is too damped to count as a plasmon. The lowest zero that is sharp, or has little loss, is the plasmon at 13.97 eV.", "Up to 8 eV, the mean ε₂ of the transitions between bands has a local peak of 36 at 1.6 eV. For light polarised across c, the ε₂ of the transitions between bands is already over 1 at 0.3 eV, the lowest energy that is looked at, so no onset is given. A clear window, in which it stays under 1 just above the plasmon, is looked for only where the plasmon lies under 5 eV.", "At 633 nm, by axis, ε is 4.2 + 22i across c and −9.0 + 42i along c. Depending on the polarisation, it reflects 52% across c and 68% along c, a contrast of 16 points.", "The absorption of a small sphere of it in water has no strong, clear peak between 0.5 and 5 eV, but rises to 64 μm² per μm³ by 5 eV. The sphere's plasmon needs ε₁ near −3.5 and a small ε₂.", "From 1.75 eV to 3.12 eV, ε₁ is negative for one polarisation and positive for another, and that is the widest of several such stretches. But to count as hyperbolic it has to be larger in size than ε₂ in both, and no such range is 0.05 eV wide. Within that stretch it comes nearest at 2.44 eV, where ε is 7.0 + 21i across c and −9.5 + 24i along c."]}, "run_times": {"this_property": ["r²SCAN single point with independent-particle optics (8 atoms, 486 k-points, 92 bands, k·p interpolation between the k-points): 38 s on 4 vCPUs (Intel Xeon)."]}}